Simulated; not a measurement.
{"formula": "K3DyV2O8", "space_group": "P-3m1", "property": "infrared spectrum", "method": {"name": "r²SCAN, from the harmonic vibrations at Γ and the Born charges", "program": "our DFT code", "known_error": "In our tests of r²SCAN on 200 measured infrared and Raman lines of 41 crystals, half of the frequencies were within 1.6% and nine in ten within 7%, soft ones worst, but no intensity was compared with a measurement; none of those tests used our PAW files with 4f in the core."}, "notes": ["By symmetry, the optical modes are 5A1g + 6Eg, seen in Raman spectra alone; 6A2u + 7Eu, seen in infrared spectra alone; and A1u + A2g, seen in neither.", "Only a few kinds of bond are examined in naming a mode's motion, so it may also stretch others.", "The lines are at their harmonic, transverse frequencies. Stability away from Γ wasn't calculated. Intensities are areas, averaged over directions and for a mole of the formula as it's written. A relative one has the largest as 100, and is null where symmetry forbids the line. Brackets give the direction of the field that is absorbed. Only the main shares of the kinetic energy are given.", "The remaining notes are on the crystal's structure and ground state.", "Dy is calculated as trivalent, with its 4f electrons held in the core, so their moment and levels are left out. Its PAW file is pslibrary's, regenerated with an added f projector that was set by agreement with VASP.", "The gap in r²SCAN is usually too narrow, but the 4f levels that are left out, above all Pr's and Tb's, can really lie inside a wide gap, and make the real one narrower still."], "caution": "Some of these results are doubtful; see the notes after them.", "structure": {"cell": {"a": 5.918, "c": 7.52}, "sites": [["K", "1a", 0, 0, 0], ["K", "2d", "1/3", "2/3", 0.3182], ["Dy", "1b", 0, 0, 0.5], ["V", "2d", "1/3", "2/3", 0.7609], ["O", "2d", "1/3", "2/3", 0.9796], ["O", "6i", 0.1751, 0.8249, 0.679]], "relaxed_in": "r²SCAN", "starting_structure": "a calculated one from the Open Quantum Materials Database"}, "values": {"infrared_active_lines": 13, "strongest_line_cm-1": 758, "its_intensity_km_per_mol": 6345, "total_intensity_km_per_mol": 11047, "highest_polar_longitudinal_frequency_cm-1": 1011, "lines": [{"frequency_cm-1": 27, "symmetry": "Eu (⊥ c)", "relative_intensity": 1, "raman_active": false, "kinetic_energy": "K 73%, O 23%"}, {"frequency_cm-1": 33, "symmetry": "Eg", "relative_intensity": null, "raman_active": true, "kinetic_energy": "O 83%", "motion": "turns VO₄ groups"}, {"frequency_cm-1": 77, "symmetry": "A2g", "relative_intensity": null, "raman_active": false, "kinetic_energy": "O 100%", "motion": "turns VO₄ groups"}, {"frequency_cm-1": 99, "symmetry": "Eu (⊥ c)", "relative_intensity": 0, "raman_active": false, "kinetic_energy": "O 80%, K 18%", "motion": "turns VO₄ groups"}, {"frequency_cm-1": 118, "symmetry": "A2u (∥ c)", "relative_intensity": 1, "raman_active": false, "kinetic_energy": "K 89%"}, {"frequency_cm-1": 119, "symmetry": "A1u", "relative_intensity": null, "raman_active": false, "kinetic_energy": "O 100%", "motion": "turns VO₄ groups"}, {"frequency_cm-1": 124, "symmetry": "Eg", "relative_intensity": null, "raman_active": true, "kinetic_energy": "K 88%"}, {"frequency_cm-1": 129, "symmetry": "Eu (⊥ c)", "relative_intensity": 4, "raman_active": false, "kinetic_energy": "K 83%"}, {"frequency_cm-1": 129, "symmetry": "A1g", "relative_intensity": null, "raman_active": true, "kinetic_energy": "K 81%"}, {"frequency_cm-1": 148, "symmetry": "A2u (∥ c)", "relative_intensity": 0, "raman_active": false, "kinetic_energy": "K 68%, Dy 28%"}, {"frequency_cm-1": 163, "symmetry": "Eg", "relative_intensity": null, "raman_active": true, "kinetic_energy": "O 71%, V 25%", "motion": "shifts VO₄ groups"}, {"frequency_cm-1": 172, "symmetry": "Eu (⊥ c)", "relative_intensity": 13, "raman_active": false, "kinetic_energy": "Dy 60%, O 29%"}, {"frequency_cm-1": 217, "symmetry": "A1g", "relative_intensity": null, "raman_active": true, "kinetic_energy": "O 44%, V 40%, K 16%", "motion": "shifts VO₄ groups"}, {"frequency_cm-1": 223, "symmetry": "A2u (∥ c)", "relative_intensity": 6, "raman_active": false, "kinetic_energy": "Dy 37%, O 24%, V 20%"}, {"frequency_cm-1": 309, "symmetry": "Eu (⊥ c)", "relative_intensity": 3, "raman_active": false, "kinetic_energy": "O 99%", "motion": "bends VO₄ groups"}, {"frequency_cm-1": 335, "symmetry": "Eg", "relative_intensity": null, "raman_active": true, "kinetic_energy": "O 100%", "motion": "bends VO₄ groups"}, {"frequency_cm-1": 368, "symmetry": "A2u (∥ c)", "relative_intensity": 1, "raman_active": false, "kinetic_energy": "O 75%, V 23%", "motion": "bends VO₄ groups"}, {"frequency_cm-1": 377, "symmetry": "Eu (⊥ c)", "relative_intensity": 0, "raman_active": false, "kinetic_energy": "O 67%, V 31%", "motion": "bends VO₄ groups"}, {"frequency_cm-1": 378, "symmetry": "A1g", "relative_intensity": null, "raman_active": true, "kinetic_energy": "O 82%, V 15%", "motion": "bends VO₄ groups"}, {"frequency_cm-1": 390, "symmetry": "Eg", "relative_intensity": null, "raman_active": true, "kinetic_energy": "O 66%, V 33%", "motion": "bends VO₄ groups"}, {"frequency_cm-1": 758, "symmetry": "Eu (⊥ c)", "relative_intensity": 100, "raman_active": false, "kinetic_energy": "O 66%, V 34%", "motion": "stretches V–O antisymmetrically"}, {"frequency_cm-1": 769, "symmetry": "Eg", "relative_intensity": null, "raman_active": true, "kinetic_energy": "O 69%, V 31%", "motion": "stretches V–O antisymmetrically"}, {"frequency_cm-1": 839, "symmetry": "A2u (∥ c)", "relative_intensity": 27, "raman_active": false, "kinetic_energy": "O 86%", "motion": "stretches V–O"}, {"frequency_cm-1": 908, "symmetry": "A1g", "relative_intensity": null, "raman_active": true, "kinetic_energy": "O 98%", "motion": "stretches V–O symmetrically"}, {"frequency_cm-1": 952, "symmetry": "A2u (∥ c)", "relative_intensity": 15, "raman_active": false, "kinetic_energy": "O 82%, V 18%", "motion": "stretches V–O"}, {"frequency_cm-1": 966, "symmetry": "A1g", "relative_intensity": null, "raman_active": true, "kinetic_energy": "O 70%, V 30%", "motion": "stretches V–O antisymmetrically"}]}, "ground_state": {"method": "r²SCAN", "program": "our DFT code", "energy_above_hull_meV_per_atom": 6, "magnetic_order_without_4f_moments": "none"}, "notes_on_the_results": {"notes": ["The Born charges, as means over directions and each element's atoms, are 1.20 for K, 4.92 for Dy, 3.60 for V and −1.97 for O. A line's dipole needn't follow from the mean Born charges, since their principal values run from −4.26 to −0.70 for O.", "The polar mode at 27 cm⁻¹ is so soft that a small error in the forces would move it far.", "The remaining notes are on the crystal's structure and ground state.", "The crystal lies 6 meV per atom above another structure of this formula, one built by analogy with a form of K₃NdV₂O₈, in space group P2_1/m."]}, "run_times": {"this_property": ["Our DFT code, r²SCAN DFPT Γ-point phonons, permittivity and Born charges with their ground state (14 atoms, 48 k-points): 6.5 min on 16 vCPUs (Intel Xeon)."]}}